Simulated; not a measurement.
{"formula": "BaSrMnS3", "space_group": "Pnma", "property": "altermagnetism and spin splitting", "method": {"name": "r²SCAN+rVV10", "program": "dft", "known_error": "Its classing of a given order agreed with a second analysis for all 137 antiferromagnets in our tests, so it is as sure as the calculated order and structure."}, "notes": ["The remaining notes are on the crystal's structure and ground state.", "Without a U, the gap in r²SCAN+rVV10 of a compound with moments on an open d shell can be several times too narrow.", "r²SCAN+rVV10 can choose the wrong magnetic order, or give one to a crystal that really has none."], "values": {"is_altermagnet": false, "largest_spin_moment_within_a_sphere_μB": 4.03, "best_other_order_less_best_altermagnet_meV_per_magnetic_atom": -58}, "structure": {"cell": {"a": 8.631, "b": 4.132, "c": 17.022}, "sites": [["Ba", "4c", 0.2377, 0.25, 0.0423], ["Sr", "4c", 0.0787, 0.25, 0.782], ["Mn", "4c", 0.1274, 0.25, 0.3647], ["S", "4c", 0.0016, 0.25, 0.6025], ["S", "4c", 0.1826, 0.25, 0.228], ["S", "4c", 0.3791, 0.25, 0.4199]], "relaxed_in": "r²SCAN+rVV10", "starting_structure": "a calculated one from the Open Quantum Materials Database"}, "ground_state": {"method": "r²SCAN+rVV10", "program": "dft", "energy_above_hull_meV_per_atom": 12, "magnetic_order": "antiferromagnetic"}, "notes_on_the_results": {"notes": ["In the calculated order, spins are opposed in all of the Mn–Mn pairs at 4.13 Å and in half at 5.51 Å. The real crystal's pattern can be another.", "It isn't an altermagnet, since a translation takes one spin's atoms to the other's, which makes the two spins' bands the same at every k-point. Of the orders that were searched, the best altermagnet lies 58 meV per Mn higher. That compares the best order of each sort on the structure and k-points of the search's rougher runs, and so leaves out what each gains by relaxing."]}}